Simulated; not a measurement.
{"formula": "Ba2ZnB6O12", "space_group": "P-1", "property": "surface energy and band edges", "of": {"face": "(-1 1 3)", "termination": "O, with O (out of BO) at 0.30 Å, half a plane of B4O2 at 0.82 Å, half a plane of Ba4B2O8 at 1.27 Å, half a plane of B4O2 at 1.80 Å, ZnO at 2.02 Å, O at 2.12 Å, B (out of BO) at 2.23 Å, O at 2.34 Å and O at 2.83 Å beneath it as cut"}, "method": {"name": "r²SCAN on a slab", "program": "dft"}, "notes": ["The cut isn't flat, but goes round some atoms.", "The cut breaks 7.5 Ba–O (2.69 to 3.07 Å) and 2.5 Zn–O (1.90 to 2.13 Å) bonds per nm², for the two new faces together.", "The slab is bare and stoichiometric. A learned potential (PET-OMat) chose its cut and starting positions, from which r²SCAN relaxed it, with its middle held.", "The remaining notes are on the crystal's structure and ground state.", "The gap in r²SCAN is typically 20 to 30% too narrow, by our tests."], "caution": "Some of these results are doubtful; see the notes after them.", "structure": {"cell": {"a": 7.163, "b": 7.203, "c": 11.794, "alpha": 96.45, "beta": 94.33, "gamma": 119.74}, "sites": [["Ba", "2i", 0.1544, 0.3182, 0.4467], ["Ba", "2i", 0.2364, 0.4192, 0.7915], ["Zn", "2i", 0.3927, 0.8626, 0.086], ["B", "2i", 0.1226, 0.0488, 0.132], ["B", "2i", 0.1338, 0.8232, 0.8811], ["B", "2i", 0.2498, 0.4292, 0.1238], ["B", "2i", 0.2501, 0.9204, 0.3753], ["B", "2i", 0.3615, 0.8275, 0.6299], ["B", "2i", 0.4957, 0.2167, 0.6308], ["O", "2i", 0.0387, 0.3879, 0.1279], ["O", "2i", 0.0537, 0.8904, 0.3813], ["O", "2i", 0.0888, 0.9861, 0.8679], ["O", "2i", 0.1477, 0.8778, 0.1267], ["O", "2i", 0.1948, 0.6301, 0.6276], ["O", "2i", 0.2894, 0.2601, 0.1345], ["O", "2i", 0.2943, 0.7512, 0.3713], ["O", "2i", 0.3303, 0.0062, 0.6373], ["O", "2i", 0.3374, 0.86, 0.9054], ["O", "2i", 0.4127, 0.6174, 0.1072], ["O", "2i", 0.4266, 0.1296, 0.3756], ["O", "2i", 0.4612, 0.3799, 0.6265]], "relaxed_in": "r²SCAN", "starting_structure": "a measured one from the Crystallography Open Database", "slab": {"atoms": 168, "thickness_A": 13.0, "surface_cell": {"a": 7.21, "b": 22.19, "gamma": 86.7}}}, "values": {"surface_energy_J_per_m2": null, "ionisation_energy_eV": null, "electron_affinity_eV": null}, "ground_state": {"method": "r²SCAN", "program": "dft", "energy_above_hull_meV_per_atom": 11, "magnetic_order": "none"}, "notes_on_the_results": {"notes": ["More than 3.5 Å below the face, neighbouring atoms move 0.7 Å against each other as the slab relaxes, so it may no longer be a piece of this crystal. So its figures are unreliable, and none is given as a value."], "on_the_method": {"known_error": "None applies, since it gives no value."}}, "run_times": {"this_property": ["The learned potential PET-OMat, first guess at the structure, which DFT may not use (42 atoms): 14 s on 4 vCPUs (Intel Xeon).", "The learned potential PET-OMat, screening and relaxations of candidate slabs, 4 runs: from 9 s (at most 128 atoms) to 19 min (at most 128 atoms, 13 faces) on 16 vCPUs (AMD EPYC), summing to 36 min.", "r²SCAN relaxation in a fixed cell, 5 runs (cell with vacuum): from 22 s (42 atoms, 9 k-points, 6 steps) to 2.7 min (252 atoms, 3 k-points, 7 steps) on 16 vCPUs (AMD EPYC), summing to 7.1 min.", "r²SCAN single point, 8 runs: from 10 s (42 atoms, 3×3×3 k-mesh) to 90 s (252 atoms, 3 k-points, cell with vacuum) on 16 vCPUs (AMD EPYC), summing to 4.8 min.", "r²SCAN single point (42 atoms, 4 k-points, cell with vacuum): 24 s on 4 vCPUs (AMD EPYC).", "r²SCAN single point with band energies, 3 runs: from 10 s (42 atoms, 18 k-points, bands at 1 k-point) to 4.7 min (252 atoms, 3 k-points, bands at 11 k-points, cell with vacuum) on 16 vCPUs (AMD EPYC), summing to 5.8 min.", "HSE06 single point with band energies (42 atoms, 18 k-points, bands at 2 k-points): 40 s on 32 vCPUs (AMD EPYC).", "HSE06 single point, 2 runs (cell with vacuum): 29 s (42 atoms, 4 k-points) and 3.9 min (168 atoms, 2 k-points) on 16 vCPUs (AMD EPYC).", "Together these used 16 vCPU-hours.", "These runs were for 3 cuts of its faces together."]}}